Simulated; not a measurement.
{"property": "core-level binding energies and their shifts (XPS)", "surface": "bare Pt(111)", "species": "What this step leaves on the surface.", "step": "Dissociative adsorption, on bare Pt(111): GeH₄ dissociates at its bond to H", "equation": "GeH₄ → GeH₃* + H*", "notation": "A star marks what is bound to the surface.", "molecules": ["GeH₄, germane"], "structure_from": "r²SCAN+rVV10 in our DFT code relaxed it, after a search with a learned potential. In that functional the step's energy is -1.92 eV, where a negative one is downhill. That doesn't show that the step occurs, and the product may have lower forms.", "series": ["Core levels after a step on several surfaces: GeH₄ dissociates at its bond to H, changing the surface", "Core levels after a step on bare Pt(111): MH₄ dissociates at its bond to H, changing the central atom M"], "slab": "The slab was cut from the bulk crystal, with 4 atomic layers. The lowest 2 are held at the bulk's places. Here its cell has 64 Pt, Ge and 4 H in all, on 1.07 nm², which makes 0.94 of the added species per nm².", "definition": "A binding energy is the energy that takes one electron out of that atom's core shell, with the other electrons relaxed and the nuclei held, as in the main line of an X-ray photoelectron spectrum (XPS). It counts from the Fermi level. For a shift from a gas, the clean face's work function is added. A shift is this line less the other, so that a positive one is a higher binding energy. Its initial-state part is the change in the depth of the shell's Kohn–Sham level without a hole, and its final-state part is the rest, which is negative where the hole is better screened. Satellites, multiplets and vibrations are left out.", "method": "Plane-wave PAW DFT in VASP 6.6.1, in r²SCAN, RPBE and PBEsol, all on that one structure, with a cutoff of 450 eV, real-space projectors, Gaussian smearing of 0.15 eV, a Γ-centred 3×3 mesh, and the Coulomb kernel cut off across the vacuum. The PAW files are Pt, Ge_d and H. Each energy is the difference of two self-consistent total energies, with and without the hole (ΔSCF). The hole is spherical and has no spin, and the rest of the core is frozen. The runs have no spin. The electron goes to the Fermi level. Our own classical correction, for a charge and its mirror image with the calculated dipole, takes out the repulsion of the hole's periodic images. Ge's 3d shell is in the valence, so a hole in its 3p shell stands in for one in 3d. Charges are Bader's, from critic2, and count the hole's own. They're only a rough guide to a shift, since a hole makes its atom's basin swell, and the border between two atoms of one element moves easily. So a species' gain of Bader electrons overstates what the hole draws from the slab, most of all where its atom is bonded to the surface. A bond here is a distance within about 0.4 Å of the sum of two covalent radii.", "scale": "The calculation gives only differences, so each functional is made to match one measured line of each element, which no shift depends on: Ge 3d5/2 at 36.85 eV in GeH4 gas (our estimate from the unresolved doublet's 36.9 eV in Perry and Jolly, 1973, on a later calibration); Pt 4f7/2 at 71.07 eV from the Fermi level in platinum (as given by NIST Technical Note 1289).", "known_errors": "Our lab check was on faces of metals, clean and with atoms or small molecules. r²SCAN missed 19 measured shifts of the substrate's own top atoms by 0.07 eV on average, or 20% of their mean size (RPBE by 0.06 eV and PBEsol by 0.06 eV), and by 0.1 at most, and had the right sign in 15 of the 15 of 0.2 eV or more. It missed 34 binding energies by 0.20 eV on average, or 0.05% (RPBE by 0.26 eV and PBEsol by 0.27 eV), and by 0.7 at most. In a change of those from one species or surface to another it missed by 0.29 eV, or 23% of the changes' mean size. That met our own marks. It had no case like this one, with such a species on this sort of substrate, so these values' errors may be larger. On the molecules by which we chose the PAW files, r²SCAN's shifts differed on average from those of all-electron PySCF, whose whole core relaxes, by 0.04 eV for Ge (1%; 5 molecules; 0.10 eV in the final-state part alone) and 0.03 eV for Pt (2%; 3 molecules; 0.05 eV in the final-state part alone). In tests on Al, Cu or Ru, a line moved by 0.02 eV on average and 0.07 at most with the holes twice as far apart, at the same coverage (6 holes, in PBEsol); by 0.01 eV on average and 0.02 at most with a finer k-mesh (6 holes, in PBEsol); by 0.04 eV on average and 0.14 at most with a cutoff of 600 eV and exact projectors (6 holes, in r²SCAN). At the top of a tall species the holes' distance moved one by 0.11 eV. No thicker slab of a metal was tested. No shift of a surface species from a free molecule was checked against measurements, and such a one also has the error of the face's vacuum level. The lines are for this coverage, and include the field of the species in the other cells. In three PBEsol tests outside metals, a quarter of the coverage moved a line by 0.14 to 0.37 eV, or 14 to 27% of the species' change to the vacuum level. A line also depends on its structure: bonds 0.02 Å shorter moved one molecule's Hf 4f by 0.22 eV.", "doubts_on_the_structure": ["The program warned of the electronic state or energy of the lowest product (unconfirmed nonmagnetic state).", "Each line's atom is described by its bonds in the structure that was used."], "substrate": {"about": "Its own lines are of a hole in a supercell of 64 atoms of the bulk crystal, at the slab's calculated lattice. The scales' crystals have lattices of their own, so even a pure metal's line can differ a little from the one that sets its scale.", "binding_energy_eV": {"Pt 4f7/2": {"r²SCAN": 71.06, "RPBE": 71.06, "PBEsol": 71.06}}, "clean_face's_work_function_eV": {"r²SCAN": 5.79, "RPBE": 5.53, "PBEsol": 5.84}, "work_function_with_the_species_in_r²SCAN_eV": 5.56}, "lines": [{"line": "Ge 3d5/2", "atom": "Ge1", "which_is": "Ge in GeH3, bonded to 3 H, and to Pt of the surface", "atoms_like_it_with_itself": 1, "bond_lengths_ang": {"H": [1.53, 1.53, 1.53], "surface Pt": [2.41]}, "height_over_the_clean_face's_outermost_heavy_atom_ang": 2.5, "binding_energy_eV": {"r²SCAN": 28.81, "RPBE": 28.94, "PBEsol": 28.84}, "shifts": [{"from": "free GeH4's Ge bonded to 4 H", "eV": {"r²SCAN": -2.26, "RPBE": -2.38, "PBEsol": -2.17}, "initial-state_part_in_r²SCAN_eV": 0.76, "final-state_part_in_r²SCAN_eV": -3.02}], "in_r²SCAN": {"bader_charge_without_and_with_the_hole_e": [1.19, 1.05], "species'_gain_of_bader_electrons_with_the_hole": 0.76, "correction_for_the_hole's_images_already_included_eV": -0.04}}, {"line": "Pt 4f7/2", "atom": "Pt2", "which_is": "surface Pt bonded to 9 Pt, and to Ge of the species", "atoms_like_it_with_itself": 1, "bond_lengths_ang": {"Pt": "2.76 to 2.86", "species Ge": [2.41]}, "height_over_the_clean_face's_outermost_heavy_atom_ang": 0.1, "binding_energy_eV": {"r²SCAN": 71.4, "RPBE": 71.33, "PBEsol": 71.29}, "shifts": [{"from": "the substrate's own line", "eV": {"r²SCAN": 0.34, "RPBE": 0.27, "PBEsol": 0.22}, "initial-state_part_in_r²SCAN_eV": -0.11, "final-state_part_in_r²SCAN_eV": 0.45}], "in_r²SCAN": {"bader_charge_without_and_with_the_hole_e": [-0.25, -0.19], "correction_for_the_hole's_images_already_included_eV": 0.0}}, {"line": "Pt 4f7/2", "atom": "Pt3", "which_is": "surface Pt bonded to H and 9 Pt", "atoms_like_it_with_itself": 3, "bond_lengths_ang": {"H": [1.85], "Pt": "2.74 to 2.85"}, "height_over_the_clean_face's_outermost_heavy_atom_ang": 0.0, "binding_energy_eV": {"r²SCAN": 70.86, "RPBE": 70.84, "PBEsol": 70.83}, "shifts": [{"from": "the substrate's own line", "eV": {"r²SCAN": -0.2, "RPBE": -0.23, "PBEsol": -0.23}, "initial-state_part_in_r²SCAN_eV": -0.41, "final-state_part_in_r²SCAN_eV": 0.21}], "in_r²SCAN": {"bader_charge_without_and_with_the_hole_e": [-0.03, 0.03], "correction_for_the_hole's_images_already_included_eV": 0.0}}], "agreement_of_the_functionals": {"shifts_whose_sign_they_agree_on": 3, "shifts_whose_sign_they_disagree_on": 0, "their_mean_span": "0.12 eV, or 13% of the shifts' mean size"}, "clean_face's_top_atoms'_binding_energies_in_r²SCAN_eV": ["Pt bonded to 9 Pt, 0.0 Å deep: 70.72", "Pt bonded to 12 Pt, 2.3 Å deep: 71.01"], "structure": {"about": "In Å, with z along the outward normal. The atoms with lines are numbered, and the rest of the species and the slab's nearest atoms follow.", "cell_ang": [[11.102, 0.0, 0.0], [-5.551, 9.615, 0.0], [0.0, 0.0, 20.0]], "atoms": ["Ge1 0.00 0.00 0.00", "Pt2 -0.03 -0.18 -2.40", "Pt3 -1.46 -2.60 -2.47", "H -1.44 0.03 0.51", "H 0.73 -1.22 0.57", "H 0.73 1.28 0.41", "H -0.04 -3.44 -1.63", "Pt -4.20 -2.61 -2.52", "Pt -2.81 -0.20 -2.52", "Pt -1.43 2.20 -2.52", "Pt 1.37 2.20 -2.52", "Pt -2.79 -1.82 -4.79", "Pt -2.83 -5.03 -2.53", "Pt 2.76 -0.20 -2.52", "Pt -0.03 -1.80 -4.76", "Pt 1.40 -2.60 -2.48", "Pt -1.41 -4.21 -4.79", "Pt -0.03 -5.06 -2.47", "Pt -1.41 0.58 -4.78", "Pt 1.35 0.58 -4.78"]}, "run_times": ["the ground state of a slab in VASP, in PBEsol and then RPBE and then r²SCAN (69 atoms): 1,589 s on 16 vCPUs (AMD EPYC).", "a core hole of a slab in VASP, in PBEsol and then RPBE and then r²SCAN, 3 runs (69 atoms): 1,636 to 1,831 s each on 16 vCPUs (AMD EPYC)."]}